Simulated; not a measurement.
{"formula": "Ba2Ag2ZnO2Se2", "space_group": "Cmce", "property": "elastic stiffness", "method": {"name": "r²SCAN, from the stresses under strains of about 1% with the atoms relaxed, at 0 K", "program": "dft", "known_error": "In our tests of r²SCAN on semiconductors and insulators without moments, the bulk modulus was typically 6% from the measured one (167 crystals), and the shear modulus 4%, mostly too high (57)."}, "notes": ["The constants are the independent ones, in Voigt's notation, with x along a and y in the plane of a and b.", "The first three moduli are a polycrystal's, as Hill's means of Reuss's and Voigt's bounds, and they give the sound speeds and the Debye temperature. The hydrostatic bulk modulus is a single crystal's, in the limit of zero pressure. The minimum conductivity is Cahill's estimate of what vibrations alone would carry in the same solid fully disordered, at high temperature, and isn't the crystal's.", "An elastically stable crystal can still have unstable vibrations.", "The remaining notes are on the crystal's structure and ground state.", "r²SCAN puts Cu's and Ag's filled d levels too high, so such a compound's gap is typically 0.6 to 1.1 eV too narrow, and can close."], "structure": {"cell": {"a": 20.159, "b": 6.063, "c": 6.063}, "sites": [["Ag", "8e", 0.25, 0.2476, 0.25], ["Ba", "8d", 0.4131, 0, 0], ["Zn", "4a", 0, 0, 0], ["O", "8f", 0, 0.2156, 0.2156], ["Se", "8d", 0.163, 0, 0]], "relaxed_in": "r²SCAN", "starting_structure": "a calculated one from the Materials Project"}, "values": {"bulk_modulus_GPa": 56.4, "shear_modulus_GPa": 31.2, "young_modulus_GPa": 79.1, "poisson_ratio": 0.27, "elastically_stable": true, "elastic_constants_GPa": {"C11": 75.2, "C12": 36.6, "C13": 36.6, "C22": 115, "C23": 32.2, "C33": 115, "C44": 29.8, "C55": 31.3, "C66": 31.3}, "density_g_per_cm3": 6.68, "hydrostatic_bulk_modulus_GPa": 55.5, "bulk_modulus_bounds_GPa": [55.5, 57.3], "shear_modulus_bounds_GPa": [30.7, 31.8], "universal_anisotropy_index": 0.2, "bulk_over_shear_modulus": 1.81, "young_moduli_along_x_y_z_GPa": [57.0, 94.8, 94.8], "linear_compressibilities_along_x_y_z_per_TPa": [8.81, 4.61, 4.61], "longitudinal_sound_speed_km_per_s": 3.83, "transverse_sound_speed_km_per_s": 2.16, "mean_sound_speed_km_per_s": 2.4, "debye_temperature_K": 261, "minimum_lattice_thermal_conductivity_W_per_m_K": 0.6}, "ground_state": {"method": "r²SCAN", "program": "dft", "energy_above_hull_meV_per_atom": 21, "magnetic_order": "none"}, "run_times": {"this_property": ["r²SCAN relaxation in a fixed cell for the elastic constants, 6 runs (18 atoms, 75 k-points): from 22 s (1 step) to 2.2 min (4 steps) on 4 vCPUs, summing to 7.3 min.", "r²SCAN relaxation in a fixed cell for the elastic constants (18 atoms, 75 k-points, 4 steps): 34 s on 16 vCPUs (Intel Xeon Platinum 8488C).", "Together these used 38 vCPU-minutes."]}}